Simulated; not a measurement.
{"formula": "ZrCuAl", "space_group": "Imm2", "property": "Bader charges", "method": {"name": "r²SCAN, with Bader's analysis of the density", "program": "our DFT code", "known_error": "In our tests on over 100 crystals, our DFT code's and VASP's mean charges of an element differed by 0.01 e in the median, and by about 0.3 e at most, in perchlorates, where our DFT code's match a calculation with all the electrons."}, "notes": ["Sites are numbered by element in the order of the structure's list, and are given only where an element's atoms differ by 0.05 e or more.", "A Bader charge is not an oxidation state: in a salt it's usually smaller, and in an alloy it also counts how the atoms share the space.", "Our own script averages the atoms' charges, and gives any maximum of the density on a bond between two like atoms of a non-metal or metalloid to those atoms.", "Electrons between the atoms, as in an electride, count as an atom's unless the density has a maximum there."], "values": {"mean_charges_e": {"Zr": 1.38, "Cu": -1.81, "Al": 0.43}, "charges_of_unlike_sites_e": {"Zr1": 1.35, "Zr2": 1.41}, "mean_basin_volumes_Å3": {"Zr": 15.5, "Cu": 21.1, "Al": 13.7}}, "structure": {"cell": {"a": 4.218, "b": 6.507, "c": 7.328}, "sites": [["Zr", "2a", 0, 0, 0], ["Zr", "2b", 0, 0.5, 0.0422], ["Cu", "4d", 0, 0.2126, 0.353], ["Al", "4d", 0, 0.2702, 0.6853]], "relaxed_in": "r²SCAN", "starting_structure": "a calculated one from the Alexandria database"}, "ground_state": {"method": "r²SCAN", "program": "our DFT code", "energy_above_hull_meV_per_atom": 48, "magnetic_order": "none"}, "notes_on_the_results": {"notes": ["The remaining notes are on the crystal's structure and ground state.", "The crystal lies 48 meV per atom above another structure of this formula, one from Alexandria in space group P-62m."]}, "run_times": {"this_property": ["Our DFT code, r²SCAN single point with Bader charges (6 atoms, 1,008 k-points): 58 s on 4 vCPUs (Intel Xeon)."]}}